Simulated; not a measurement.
{"formula": "La2O2S", "space_group": "P-3m1", "property": "relaxed structure and ground state", "method": {"name": "PBE", "program": "dft", "in_general": "The crystal is relaxed with density functional theory in a plane-wave PAW code, using PBE, a GGA functional, with spin. DFT starts from a learned potential's guess (PET-MAD or PET-OMat) where that lies near the starting structure, and from the starting structure too where the guess goes far. A few collinear magnetic orders are tried wherever a moment survives, and the relaxation keeps the starting symmetry unless such an order lowers it. All this is at 0 K, for perfectly ordered crystals, without zero-point energy, spin–orbit coupling, a Hubbard U or long-range dispersion forces."}, "values": {"volume_Å3_per_atom": 19.96, "density_g_per_cm3": 5.69, "formation_energy_eV_per_atom": -3.159, "band_gap_eV": 3.06, "least_direct_gap_eV": 3.18, "magnetic_order": "none"}, "structure": {"cell": {"a": 4.066, "c": 6.968}, "sites": [["La", "2d", "1/3", "2/3", 0.2803], ["O", "2d", "1/3", "2/3", 0.6282], ["S", "1a", 0, 0, 0]], "relaxed_in": "PBE", "starting_structure": "a measured one from the Crystallography Open Database", "before_relaxation": {"space_group": "P-3m1", "cell": {"a": 4.049, "c": 6.939}, "sites": [["La", "2d", "1/3", "2/3", 0.2793], ["O", "2d", "1/3", "2/3", 0.6287], ["S", "1a", 0, 0, 0]]}}, "measured": ["Measured at an unlisted temperature: a = 4.049 Å and c = 6.939 Å (Morosin, Acta Crystallographica B 29, 2647, 1973; COD 2106402). The relaxed volume is 1.3% larger. In the measured cell, the relaxed fractional coordinates put every atom within 0.01 Å of its measured place."], "notes_on_the_results": {"notes": ["Relaxed La₂O₂S: space group P-3m1, 5 atoms in the primitive cell, 19.96 Å³ per atom, 5.69 g/cm³", "Neighbours: La has 4 O (1 at 2.42 and 3 at 2.43 Å) and 3 S at 3.05 Å. O has 4 La (1 at 2.42 and 3 at 2.43 Å). S has 6 La at 3.05 Å. The shortest La–La distance is 3.86 Å.", "Formation energy: −3.159 eV per atom, from double hcp La (space group P6_3/mmc), O₂ molecules and orthorhombic S₈ (space group Fddd).", "Magnetism: no moments survive from a start with parallel spins.", "Band gap (PBE): 3.06 eV, indirect, from A to K. The least direct gap is 3.18 eV, at Γ."]}, "run_times": {"this_calculation": ["PBE single point, 2 runs (5 atoms): 4 s (144 k-points, spin-polarised) and 5 s (450 k-points) on 4 vCPUs (AMD EPYC).", "PBE relaxation (5 atoms, 144 k-points, 6 steps): 5 s on 4 vCPUs (AMD EPYC).", "PBE single point with band energies, 3 runs (5 atoms, 144 k-points): from 4 s (bands at 13 k-points) to 5 s (bands at 9 k-points) on 4 vCPUs (Intel Xeon), summing to 14 s.", "Together these used 1.9 vCPU-minutes."]}}